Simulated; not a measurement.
{"property": "hyperfine couplings of a paramagnetic defect, as ESR and ENDOR would see them", "host": "monoclinic ZrO₂", "formula": "ZrO2", "defect": "Hf on a site of Zr next to Si on a site of Zr", "symbol": "Hf_Zr–Si_Zr", "charge": -1, "spin_S": "1/2", "method": "Every coupling is calculated by DFT, and not measured, in the plane-wave PAW program VASP 6.6.1 (a patched build), with the tensors as in Szász, Hornos, Marsman and Gali (Phys. Rev. B 88, 075202). Each is under its method's name: the screened hybrid HSE06; DD-PBE0, an unscreened hybrid with a share of 1/ε∞ = 0.206 of exact exchange (with ε∞ from r²SCAN in our DFT code); the meta-GGA r²SCAN; or the GGA PBEsol. With less exact exchange a trapped carrier tends to spread further. The cell has 144 sites, on r²SCAN's lattice from our DFT code, with the Γ point alone, a cutoff of 400 eV and the PAW files Hf_sv, O, Si_GW and Zr_sv_GW. The starting structure and the spin came from an earlier search over sites, shapes and spins, in r²SCAN and HSE06 in our DFT code. HSE06 relaxed it at that spin, aiming at forces under 0.05 eV/Å. Each method was then made self-consistent at that one structure and spin, from HSE06's orbitals. The contact term includes VASP's perturbative term for the core's polarisation at O, which VASP finds with a GGA's potential in every method. It leaves out the frozen core's polarisation at Hf, Si and Zr. No quadrupole coupling is given for Hf, as the field gradient there depends too much on the PAW file or on spin–orbit coupling. The calculation is scalar-relativistic, with no spin–orbit coupling, and so has no g shift and no orbital term. It has no vibrations either. Nuclear spins, moments and abundances are from EasySpin's table, after Stone (IAEA INDC(NDS)-0658 and 0650).", "lab_check": "For nuclei other than transition-metal guests' own, the method passed its check against 73 measured couplings of 45 centres: HSE06's median error in a coupling's size was 7%, with 65 within 30%. DD-PBE0's was 7%, r²SCAN's 10% and PBEsol's 19%. HSE06's median error in 16 measured quadrupole couplings' sizes was 8%, and 58 of 71 centres had the point group of their source's model. Signs weren't checked, and many of the measured values were read from abstracts or from others' tables. Another 8 measured centres have no finished calculation.", "known_error": "In tests in HSE06 on a few centres, the largest coupling of the atom with the most spin changed by up to 7% in a cell twice as large (5 centres, in SiC, AlN, Si₃N₄ and HfO₂), by up to 3% with a higher cutoff and finer grids (9 centres), and by under 1% when relaxed further (10). In the first two of those tests, weaker couplings changed by up to 11% and 6%. All of those were at the Γ point. For five more centres in smaller cells of InGaZnO₄, In₂O₃ and ZnO, three of them at a mean-value point, the higher cutoff and finer grids changed none by over 4%. In narrower gaps the spin reaches further, and the errors are larger: for Se⁺ in Si, in PBEsol, 512 sites on a mesh changed the nearest Si's coupling by about 20%, and a weaker one by over a factor of two. Each PAW file was tested on a few small radicals or free ions, against all-electron X2C in PySCF in the same functional, with the coupling's operator by our own code. Each isotope below has VASP's error in a for the worst test with s-like spin, and for the worst with pure p or d spin, whose a comes from polarisation alone, where there was such a test. Those errors are percentages of the all-electron HSE06 value, and a positive one lies on the side away from zero. With p or d spin, much of r²SCAN's and PBEsol's difference from HSE06 in a is this error in the core's treatment, so b and the atoms' spins compare the functionals more fairly. The field gradients weren't tested in that way. Quadrupole couplings of B, Zn, Ga, Ge and In may be somewhat off. Searching 61 defects again, with three times the random moves, found a lower state at 7 of their 183 stable charges (4%).", "definitions": "Couplings are for H = S·A·I, with the state's whole spin S, and include the sign of the isotope's magnetic moment. The isotropic part a is the contact term. The axial part b is half of the dipolar principal value of largest size, so an axial tensor has a + 2b along its axis and a − b across it. At g = 2, 28.0 MHz splits a line by 1 mT. Vzz is the electric field gradient's principal value of largest size, and η is |Vxx − Vyy|/|Vzz|. In the methods other than HSE06, b and Vzz are from the principal values whose axes lie nearest to HSE06's. An atom's spin is the net spin, in electrons, of all the space that is nearer to it than to any other atom, so a vacancy's is shared among its neighbours. The parts by angular momentum are those within its PAW sphere, which misses much of a diffuse orbital and can take in some of a neighbour's. Places are in Å from the defect's middle. They and the axes are in the Cartesian frame of the primitive cell below. A small v is a vacancy.", "notes": ["A small a of Zr is rough, and wasn't used in finding the point group. The couplings were calculated with VASP's fine grid doubled. "], "structure_in_HSE06": {"in_words": "One Hf lies on a 7-fold site of Zr, with 7 O at 2.04 to 2.26 Å. One Si lies 0.66 Å from a 7-fold site of Zr, with 3 O at 1.66 to 1.69 Å. Those two atoms are 3.45 Å apart.", "atoms_as_element_x_y_z_spin": ["Hf -1.17 1.23 0.31 0.01", "Si 1.17 -1.23 -0.31 0.61", "O 0.55 0.03 0.58 0.05", "O -0.01 -2.40 -0.39 0.06", "O 0.96 -0.70 -1.90 0.05", "O 0.05 2.68 -0.43 0.00", "O -2.70 2.32 1.27 0.00", "O -0.36 1.86 2.16 0.00", "O -1.82 -0.27 -1.10 0.00", "O -2.27 2.25 -1.33 0.00", "O -2.24 -0.35 1.53 0.00", "O 3.47 -0.17 -1.25 0.04", "O 2.99 -3.09 -1.41 0.03", "O 2.52 -3.02 1.43 0.05", "O 3.01 -0.23 1.67 0.03", "Zr -0.78 -1.88 -2.39 0.00"]}, "spin_on_all_atoms_by_element": {"HSE06": {"Hf": 0.01, "O": 0.34, "Si": 0.61, "Zr": 0.04}, "DD-PBE0": {"Hf": 0.01, "O": 0.34, "Si": 0.61, "Zr": 0.04}, "r²SCAN": {"Hf": 0.01, "O": 0.33, "Si": 0.61, "Zr": 0.05}, "PBEsol": {"Hf": 0.01, "O": 0.36, "Si": 0.56, "Zr": 0.07}}, "isotopes": {"²⁹Si": {"I": "1/2", "γ/2π_MHz/T": -8.465, "natural_abundance_percent": 4.6832, "tests_on_radicals": {"with s-like spin": {"all_electron_a_in_HSE06_MHz": -416, "VASP's_error_percent": {"HSE06": 1, "r²SCAN": -5, "PBEsol": 2}}, "with pure p spin": {"all_electron_a_in_HSE06_MHz": -145, "VASP's_error_percent": {"HSE06": 3, "r²SCAN": -15, "PBEsol": 8}}, "VASP's_error_in_b_in_HSE06_percent": -1}}, "¹⁷⁷Hf": {"I": "7/2", "γ/2π_MHz/T": 1.728, "Q_barn": 3.37, "natural_abundance_percent": 18.6, "tests_on_radicals": {"with pure d spin": "none", "with s-like spin": {"all_electron_a_in_HSE06_MHz": 511, "VASP's_error_percent": {"HSE06": 10, "r²SCAN": 10, "PBEsol": 12}}, "VASP's_error_in_b_in_HSE06_percent": -7}}, "¹⁷O": {"I": "5/2", "γ/2π_MHz/T": -5.774, "Q_barn": -0.0256, "natural_abundance_percent": 0.038, "tests_on_radicals": {"with s-like spin": {"all_electron_a_in_HSE06_MHz": -275, "VASP's_error_percent": {"HSE06": 3, "r²SCAN": 15, "PBEsol": 6}}, "with pure p spin": {"all_electron_a_in_HSE06_MHz": -58.8, "VASP's_error_percent": {"HSE06": 5, "r²SCAN": 69, "PBEsol": 19}}, "VASP's_error_in_b_in_HSE06_percent": 2}}, "⁹¹Zr": {"I": "5/2", "γ/2π_MHz/T": -3.975, "Q_barn": -0.176, "natural_abundance_percent": 11.22, "tests_on_radicals": {"with pure d spin": {"all_electron_a_in_HSE06_MHz": 241, "VASP's_error_percent": {"HSE06": 16, "r²SCAN": 58}}, "with s-like spin": {"all_electron_a_in_HSE06_MHz": -255, "VASP's_error_percent": {"HSE06": -12, "r²SCAN": -9, "PBEsol": -10}}, "VASP's_error_in_b_in_HSE06_percent": 0}}}, "about_the_shells": "No symmetry was imposed on the runs. The approximate point group has those of the crystal's operations that keep the nearby atoms within 0.07 Å (0.2 Å in a flexible network, if its bonds match), and the main spins and their couplings within 15%, in HSE06 or on a mesh if one was run. Spins and tensors are averaged over it, since the supercell and its k-point often have less symmetry than the defect. Where they split like nuclei by more than that, the group found is too low. A shell is the nuclei of one element that lie about as far from the defect's middle and whose principal values match within about 5% of the largest, by symmetry or by chance. Its values are their mean, and its place, neighbours and axis are those of one of them. Only the defect's own atoms, those with the most spin and the most strongly coupled are given, and none that lies nearly as close to the defect's image in the next cell. The values are for one frozen structure, whose spin can be gathered on fewer atoms than ESR finds. A real centre that hops or tunnels between like distortions shows their average, and one on another of the host's sites may differ.", "approximate_point_group": "C1", "shells": [{"nucleus": "²⁹Si", "count": 1, "role": "the defect's own and the one with the most spin in HSE06", "place_Å": "1.17 -1.23 -0.31", "neighbours": "3 O at 1.66 to 1.69 Å", "spin_on_each_atom": {"HSE06": 0.615, "DD-PBE0": 0.609, "r²SCAN": 0.612, "PBEsol": 0.563}, "spin_in_its_sphere_in_HSE06": {"s": 0.175, "p": 0.175, "d": 0.007}, "isotropic_a_MHz": {"HSE06": -1639, "DD-PBE0": -1624, "r²SCAN": -1625, "PBEsol": -1505}, "axial_b_MHz": {"HSE06": -60.6, "DD-PBE0": -59.9, "r²SCAN": -59.7, "PBEsol": -53.7}, "principal_values_in_HSE06_MHz": [-1760, -1579, -1578], "axis_of_b_in_HSE06": "0.91 -0.29 0.29"}, {"nucleus": "¹⁷⁷Hf", "count": 1, "role": "the defect's own", "place_Å": "-1.17 1.23 0.31", "from_the_nearest_atom_with_the_most_spin_Å": 3.45, "neighbours": "7 O at 2.04 to 2.26 Å", "spin_on_each_atom": {"HSE06": 0.009, "DD-PBE0": 0.009, "r²SCAN": 0.01, "PBEsol": 0.011}, "spin_in_its_sphere_in_HSE06": {"p": 0.001, "d": 0.009}, "isotropic_a_MHz": {"HSE06": 14.8, "DD-PBE0": 15.0, "r²SCAN": 14.3, "PBEsol": 15.4}, "axial_b_MHz": {"HSE06": 0.99, "DD-PBE0": 1.01, "r²SCAN": 0.88, "PBEsol": 1.02}, "principal_values_in_HSE06_MHz": [16.8, 14.0, 13.6], "axis_of_b_in_HSE06": "0.82 -0.55 0.18"}, {"nucleus": "¹⁷O", "count": 1, "place_Å": "0.55 0.03 0.58", "from_the_nearest_atom_with_the_most_spin_Å": 1.66, "neighbours": "1 Si at 1.66 Å, 1 Hf at 2.12 Å and 1 Zr at 2.22 Å", "spin_on_each_atom": {"HSE06": 0.054, "DD-PBE0": 0.054, "r²SCAN": 0.052, "PBEsol": 0.053}, "spin_in_its_sphere_in_HSE06": {"s": 0.007, "p": 0.037}, "isotropic_a_MHz": {"HSE06": -63.0, "DD-PBE0": -62.6, "r²SCAN": -63.9, "PBEsol": -59.9}, "core's_part_of_a_in_HSE06_MHz": 5.55, "axial_b_MHz": {"HSE06": -8.77, "DD-PBE0": -8.77, "r²SCAN": -8.59, "PBEsol": -8.13}, "principal_values_in_HSE06_MHz": [-80.6, -55.0, -53.5], "axis_of_b_in_HSE06": "0.71 -0.68 -0.20", "quadrupole_coupling_eQVzz/h_MHz": {"HSE06": -3.28, "DD-PBE0": -3.26, "r²SCAN": -3.13, "PBEsol": -3.1}, "η_in_HSE06": 0.57}, {"nucleus": "¹⁷O", "count": 1, "place_Å": "-0.01 -2.40 -0.39", "from_the_nearest_atom_with_the_most_spin_Å": 1.67, "neighbours": "1 Si at 1.67 Å and 2 Zr at 2.12 to 2.20 Å", "spin_on_each_atom": {"HSE06": 0.057, "DD-PBE0": 0.057, "r²SCAN": 0.055, "PBEsol": 0.057}, "spin_in_its_sphere_in_HSE06": {"s": 0.006, "p": 0.042}, "isotropic_a_MHz": {"HSE06": -50.9, "DD-PBE0": -50.4, "r²SCAN": -52.1, "PBEsol": -47.7}, "core's_part_of_a_in_HSE06_MHz": 6.82, "axial_b_MHz": {"HSE06": -9.49, "DD-PBE0": -9.51, "r²SCAN": -9.36, "PBEsol": -8.97}, "principal_values_in_HSE06_MHz": [-69.9, -41.9, -41.0], "axis_of_b_in_HSE06": "0.93 0.16 0.32", "quadrupole_coupling_eQVzz/h_MHz": {"HSE06": -2.88, "DD-PBE0": -2.84, "r²SCAN": -2.7, "PBEsol": -2.61}, "η_in_HSE06": 0.57}, {"nucleus": "¹⁷O", "count": 1, "place_Å": "0.96 -0.70 -1.90", "from_the_nearest_atom_with_the_most_spin_Å": 1.69, "neighbours": "1 Si at 1.69 Å and 2 Zr at 2.15 Å", "spin_on_each_atom": {"HSE06": 0.047, "DD-PBE0": 0.048, "r²SCAN": 0.045, "PBEsol": 0.047}, "spin_in_its_sphere_in_HSE06": {"s": 0.004, "p": 0.035}, "isotropic_a_MHz": {"HSE06": -31.0, "DD-PBE0": -30.6, "r²SCAN": -32.2, "PBEsol": -27.7}, "core's_part_of_a_in_HSE06_MHz": 5.92, "axial_b_MHz": {"HSE06": -8.12, "DD-PBE0": -8.12, "r²SCAN": -7.94, "PBEsol": -7.59}, "principal_values_in_HSE06_MHz": [-47.3, -23.3, -22.6], "axis_of_b_in_HSE06": "0.62 -0.31 0.73", "quadrupole_coupling_eQVzz/h_MHz": {"HSE06": 2.44, "DD-PBE0": 2.39, "r²SCAN": 2.19, "PBEsol": 2.13}, "η_in_HSE06": 0.86}, {"nucleus": "¹⁷O", "count": 1, "place_Å": "2.52 -3.02 1.43", "from_the_nearest_atom_with_the_most_spin_Å": 2.84, "neighbours": "3 Zr at 2.08 to 2.14 Å", "spin_on_each_atom": {"HSE06": 0.046, "DD-PBE0": 0.046, "r²SCAN": 0.045, "PBEsol": 0.046}, "spin_in_its_sphere_in_HSE06": {"s": 0.004, "p": 0.017}, "isotropic_a_MHz": {"HSE06": -38.8, "DD-PBE0": -38.5, "r²SCAN": -41.6, "PBEsol": -35.9}, "core's_part_of_a_in_HSE06_MHz": 2.32, "axial_b_MHz": {"HSE06": -3.8, "DD-PBE0": -3.81, "r²SCAN": -3.8, "PBEsol": -3.5}, "principal_values_in_HSE06_MHz": [-46.4, -35.0, -34.9], "axis_of_b_in_HSE06": "-0.36 0.66 -0.66", "quadrupole_coupling_eQVzz/h_MHz": {"HSE06": 0.88, "DD-PBE0": 0.85, "r²SCAN": 0.85, "PBEsol": 0.7}, "η_in_HSE06": 0.52}, {"nucleus": "¹⁷O", "count": 1, "place_Å": "3.47 -0.17 -1.25", "from_the_nearest_atom_with_the_most_spin_Å": 2.69, "neighbours": "3 Zr at 2.08 to 2.18 Å", "spin_on_each_atom": {"HSE06": 0.038, "DD-PBE0": 0.038, "r²SCAN": 0.036, "PBEsol": 0.037}, "spin_in_its_sphere_in_HSE06": {"s": 0.003, "p": 0.015}, "isotropic_a_MHz": {"HSE06": -25.1, "DD-PBE0": -24.7, "r²SCAN": -27.1, "PBEsol": -21.9}, "core's_part_of_a_in_HSE06_MHz": 2.21, "axial_b_MHz": {"HSE06": -3.5, "DD-PBE0": -3.46, "r²SCAN": -3.33, "PBEsol": -2.94}, "principal_values_in_HSE06_MHz": [-32.1, -21.6, -21.5], "axis_of_b_in_HSE06": "-0.61 -0.50 0.62", "quadrupole_coupling_eQVzz/h_MHz": {"HSE06": 0.9, "DD-PBE0": 0.87, "r²SCAN": 0.81, "PBEsol": 0.75}, "η_in_HSE06": 0.49}, {"nucleus": "⁹¹Zr", "count": 1, "place_Å": "-0.78 -1.88 -2.39", "from_the_nearest_atom_with_the_most_spin_Å": 2.93, "neighbours": "7 O at 2.03 to 2.31 Å", "spin_on_each_atom": {"HSE06": 0.002, "DD-PBE0": 0.002, "r²SCAN": 0.002, "PBEsol": 0.004}, "spin_in_its_sphere_in_HSE06": {"s": 0.001}, "isotropic_a_MHz": {"HSE06": -5.34, "DD-PBE0": -5.52, "r²SCAN": -4.95, "PBEsol": -6.6}, "axial_b_MHz": {"HSE06": -0.63, "DD-PBE0": -0.65, "r²SCAN": -0.67, "PBEsol": -0.77}, "principal_values_in_HSE06_MHz": [-6.6, -4.94, -4.48], "axis_of_b_in_HSE06": "0.93 0.13 0.34", "quadrupole_coupling_eQVzz/h_MHz": {"HSE06": -24.4, "DD-PBE0": -24.4, "r²SCAN": -24.4, "PBEsol": -23.7}, "η_in_HSE06": 0.52}], "agreement_between_methods": {"about": "Each is against HSE06. The overlap is 1 − Σ|s − s′|/Σ(|s| + |s′|) over all atoms, and is 1 where their spins are the same. The counts and the mean are over the shells above that have a principal value of 5 MHz or more in HSE06, and the mean is of the changes' sizes, in the principal value whose axis lies nearest to that of HSE06's largest. DD-PBE0 has nearly HSE06's share of exact exchange in this host, so their agreement is little test.", "DD-PBE0": {"overlap_of_the_atoms'_spins": 0.99, "shells_with_the_same_sign_of_a": "8 of 8", "same_strongest_shell": true, "mean_change_in_the_largest_principal_value_percent": 1}, "r²SCAN": {"overlap_of_the_atoms'_spins": 0.98, "shells_with_the_same_sign_of_a": "8 of 8", "same_strongest_shell": true, "mean_change_in_the_largest_principal_value_percent": 3}, "PBEsol": {"overlap_of_the_atoms'_spins": 0.94, "shells_with_the_same_sign_of_a": "8 of 8", "same_strongest_shell": true, "mean_change_in_the_largest_principal_value_percent": 10}}, "host_crystal": {"space_group": "P2_1/c", "primitive_cell_Å": ["5.1534 0.0000 -0.0098", "0.0000 5.2249 0.0000", "-0.8617 0.0000 5.2606"], "supercell_matrix": [[-1, -2, -1], [1, -2, 1], [-2, 1, 1]], "nearest_image_Å": 12.5}, "run_times": ["a rough start in PBEsol or PBEsol+U, an HSE06 relaxation, and the couplings in HSE06 and then in the three other methods, in VASP (144 atoms): 11,799 s on 16 vCPUs (AMD EPYC)."]}